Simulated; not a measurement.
{"formula": "MgHf2In3", "space_group": "Cmmm", "property": "relaxed structure and formation energy", "method": {"name": "r²SCAN", "program": "dft", "known_error": "On alloys and other crystals with few anions or none in our tests, it missed measured formation enthalpies by 0.05 eV per atom and volumes by 1.5% on average. Its competing phases and elements may have used one too. Put on one zero, their energies agreed within 0.13 meV per atom in nine of ten, but about one magnetic run in fifty ended in another state."}, "notes": ["A learned potential took the relaxation's first steps, and DFT finished it. No distortion of lower symmetry was looked for, except any that an order of spins or orbitals brings, so the crystal may be unstable against one.", "The values with spin–orbit coupling rest on a further run, with no atom moved. All the others leave it out.", "The hull is built from a list of measured and predicted phases of these elements, in the same method. Most of those were relaxed by a learned potential and then loosely by DFT, which in a few left the potential's cell as it was.", "In our tests the cohesive energies of 22 transition metals missed by 0.4 eV per atom on average, and a compound carries its elements' errors in proportion.", "The states at the Fermi level are averaged over about 0.1 eV.", "A label such as In1 counts that element's sites, in the structure's order.", "The formation energy is relative to hcp Mg, hcp Hf and tetragonal In.", "Our list of phases has no other structure of this formula, so none was compared."], "values": {"formation_energy_eV_per_atom": -0.254, "energy_above_hull_meV_per_atom": 0, "cohesive_energy_eV_per_atom": 3.86, "band_gap_eV": 0.0, "states_at_fermi_level_per_eV_per_atom": 0.33, "unenhanced_sommerfeld_coefficient_mJ_per_K2_per_mol_of_atoms": 0.79, "density_g_per_cm3": 9.42, "volume_Å3_per_atom": 21.32, "magnetic_order": "none", "formation_energy_with_spin_orbit_eV_per_atom": -0.257, "band_gap_with_spin_orbit_eV": 0.0, "states_at_fermi_level_with_spin_orbit_per_eV_per_atom": 0.34, "dimensions_of_bonding": 3, "is_polar": false, "nearest_neighbours_Å": {"In–In": 3.03, "Hf–In": 3.06, "Mg–In": 3.06}, "neighbours": {"Mg": "8 In (4 at 3.06 and 4 at 3.13 Å) and 4 Hf at 3.16 Å [cuboctahedron]", "Hf": "8 In (2 at 3.06, 4 at 3.07 and 2 at 3.19 Å), 2 Mg at 3.16 Å and 2 Hf at 3.16 Å [cuboctahedron]", "In1": "4 Hf at 3.06 Å, 4 Mg at 3.06 Å and 4 In at 3.22 Å [cuboctahedron]", "In2": "4 In (2 at 3.03 and 2 at 3.22 Å), 6 Hf (4 at 3.07 and 2 at 3.19 Å) and 2 Mg at 3.13 Å [cuboctahedron]"}, "lowest_mixture_of_other_formulas": [{"formula": "MgHfIn2", "space_group": "P4/mmm", "share_of_atoms": 0.667, "formation_energy_eV_per_atom": -0.219, "structure_is_from": "Alexandria"}, {"formula": "HfIn", "space_group": "P4/mmm", "share_of_atoms": 0.333, "formation_energy_eV_per_atom": -0.257, "structure_is_by_analogy": true}], "energy_above_that_mixture_meV_per_atom": -22}, "structure": {"cell": {"a": 4.195, "b": 13.65, "c": 4.467}, "sites": [["Mg", "2a", 0, 0, 0], ["Hf", "4j", 0, 0.1633, 0.5], ["In", "2c", 0.5, 0, 0.5], ["In", "4i", 0, 0.3301, 0]], "relaxed_in": "r²SCAN", "before_relaxation": {"source": "a guess, made by putting other elements into another crystal's structure, and relaxing or resizing it with learned potentials", "space_group": "Cmmm", "cell": {"a": 4.148, "b": 13.737, "c": 4.464}, "sites": [["Mg", "2a", 0, 0, 0], ["Hf", "4j", 0, 0.1631, 0.5], ["In", "2c", 0.5, 0, 0.5], ["In", "4i", 0, 0.3296, 0]]}}, "notes_on_the_results": {"notes": ["The relaxed crystal is itself among the listed phases, one built by analogy with a form of MgZr₂In₃.", "No lower state came from starting with parallel spins."]}, "run_times": {"relaxation_and_ground_state": ["The learned potential PET-MAD, first guess at the structure, which DFT may not use (6 atoms): 10 s on 4 vCPUs (AMD EPYC).", "r²SCAN single point, 5 runs (6 atoms): from 8 s (240 k-points, light settings) to 18 s (672 k-points) on 4 vCPUs (AMD EPYC), summing to 66 s.", "r²SCAN relaxation (6 atoms, 288 k-points, 6 steps): 23 s on 4 vCPUs (AMD EPYC).", "r²SCAN single point with band energies (6 atoms, 400 k-points, bands at 301 k-points): 9 s on 16 vCPUs (AMD EPYC).", "r²SCAN single point with density of states (6 atoms, 300 k-points, 2,400-point k-mesh for the density of states): 6 s on 16 vCPUs (AMD EPYC).", "r²SCAN+SOC single point with density of states (6 atoms, 300 k-points, 2,400-point k-mesh for the density of states): 33 s on 16 vCPUs (AMD EPYC).", "Together these used 19 vCPU-minutes."]}}